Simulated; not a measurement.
{"formula": "SrPb3", "space_group": "Pm-3m", "property": "optical response and colour of a metal", "method": {"name": "r²SCAN", "program": "dft", "known_error": "In our tests on 21 metals, its reflectance near 633 nm missed the measured one by 4 percentage points in the median, but by 19 to 28 in copper, TiN and AuAl₂, and in an earlier test by 38 in VN."}, "notes": ["The spectrum is that of independent particles, without local fields or spin–orbit coupling. The free electrons' damping isn't calculated, but taken as 0.1 eV. The transitions between bands are smeared by 0.1 eV, and their lifetimes, which would smooth peaks and dips, are left out.", "A reflectance is a flat surface's at normal incidence, and the colour is that of its mirror reflection in daylight. They and ε are means over polarisations. The film is free-standing and has that mean ε, and the sunlight is AM1.5G. The sphere is far smaller than the wavelength, and a value for a range is a mean over photon energy.", "The lowest plasmon is taken as the first energy at which ε₁ rises through zero with an ε₂ under 2, or under 5 if that zero is sharp. The strongest peak of energy loss can lie far higher. Over 8 eV ε₁ often grazes zero, so the plasmon can be many eV wide, and another zero could have counted. Its energy hasn't been tested against measurement.", "The remaining notes are on the crystal's structure and ground state.", "A real form can lie above another if it is made at high pressure or temperature. DFT can also misrank two forms, as r²SCAN puts rutile above anatase, and hcp Co above bcc."], "caution": "The crystal's structure or ground state is in some doubt; see the notes after the results.", "structure": {"cell": {"a": 5.005}, "sites": [["Sr", "1a", 0, 0, 0], ["Pb", "3c", 0, 0.5, 0.5]], "relaxed_in": "r²SCAN", "starting_structure": "a measured one from the Crystallography Open Database"}, "values": {"unscreened_plasma_energy_of_free_electrons_eV": 4.36, "lowest_plasmon_eV": 11.82, "interband_onset_eV": null, "reflectance_percent": {"450 nm": 80, "550 nm": 81, "633 nm": 84, "650 nm": 84}, "permittivity_at_633_nm": {"ε1": -26, "ε2": 14}, "interband_ε2": {"0.5 eV": 136, "0.75 eV": 123, "1 eV": 102, "1.25 eV": 51, "1.5 eV": 37, "2 eV": 14, "3 eV": 4.6, "5 eV": 4.8}, "plasmonic_quality_−ε1/ε2_at_633_nm": 1.8, "colour_CIELAB": {"L*": 92, "a*": 1, "b*": 1, "C*": 1}, "sunlight_absorbed_by_an_opaque_piece_percent": 18, "daylight_through_a_10_nm_film_percent": 23, "absorption_of_a_small_sphere_in_water_um2_per_um3": {"400 to 700 nm": 10, "700 to 1350 nm": 1.7}, "mean_interband_ε2_from_800_to_2500_nm": 87}, "ground_state": {"method": "r²SCAN", "program": "dft", "energy_above_hull_meV_per_atom": 8, "magnetic_order": "none"}, "notes_on_the_results": {"notes": ["With the transitions between bands, the lowest plasmon lies at 11.82 eV, where the mean ε₁ rises through zero and ε₂, with the free electrons' part, is 0.54.", "Up to 8 eV, the mean ε₂ of the transitions between bands has a local peak of 6.6 at 5.5 eV. It is already over 1 at 0.3 eV, the lowest energy that is looked at, so no onset is given. A clear window, in which it stays under 1 just above the plasmon, is looked for only where the plasmon lies under 5 eV.", "Between 0.5 and 5 eV, a small sphere of it in water absorbs with its most prominent peak at 3.90 eV, where its cross-section for each volume is 143 μm² per μm³ and ε is −3.5 + 2.9i. The sphere's plasmon needs ε₁ near −3.5 and a small ε₂.", "The remaining notes are on the crystal's structure and ground state.", "The crystal's relaxation began in space group P4/mmm with 4 atoms in the primitive cell, and ended within 0.03 Å of the higher symmetry of space group Pm-3m.", "The crystal lies 8 meV per atom above another structure of this formula, one built by analogy with a form of SrPb₃, in space group R3m.", "Spin–orbit coupling takes the ground state's density of states at the Fermi level from 0.25 to 0.42 per eV per atom."]}, "run_times": {"this_property": ["r²SCAN single point with independent-particle optics (4 atoms, 432 k-points, 40 empty bands): 6.3 min on 4 vCPUs (AMD EPYC)."]}}